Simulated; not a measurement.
{"material": "amorphous SiO₂/largely crystalline HfO₂ with an oxide layer of 75% Pr and 25% Ba", "family": "dipole layers between amorphous silica and largely crystalline hafnia", "design": {"dopant": "Ba", "codopant": "Pr", "share": 75}, "added_cations_1e14_per_cm2": {"Ba": 1.81, "Pr": 5.44}, "method": "Learned potentials made this structure. NEP89 quenched the two films, and PET-MAD relaxed them, and then, with every mass set to 25 u, melted the middle of the stack at 5000 K, held it at 3200 K for 4.5 ps, cooled it to 1400 K in 9 ps and then to 100 K, and relaxed it. r²SCAN in our DFT code at 500 eV (PAW, Γ point, dipole correction) then relaxed it for up to 12 steps, towards 0.12 eV/Å. Atoms tagged 0 stayed where the potentials put them, and those tagged 2 moved as one body. The undoped stacks' and crystalline oxides' values were calculated beforehand in our DFT code, with the same PAW files. A threshold shift is the vacuum step of a blank, which is the same stack with a layer of HfO₂, less this stack's. The learned potential is poor for open 4f shells, so it melted La in place of Pr, and only the DFT relaxation tells the two apart. There Pr is trivalent, with its 4f electrons held in the core, so their levels are left out of the gap.", "check_against_measurements": "This method missed its check: for six elements, differences between mean shifts were 0.32 V off, where 0.25 was allowed and predicting no change gives 0.44. That supports a large change's direction, and not its size. The other quantities are unchecked. No measured shift was compared for Ba. No measured shift was compared for Pr.", "limits": "There is no silicon channel, gate metal or fixed charge, and the layer was put at the interface by hand. The potentials have no explicit long-range electrostatics. PET-MAD's energies favour large dipoles more than r²SCAN's do, so it probably exaggerates differences between layers. The slab's free faces can set its gap. The melt's height is fixed by an assumed volume for each oxide, which the added thickness mostly repeats.", "note": "This is one small glass. Its step scatters from glass to glass by 0.6 to 1.2 V, depending on the layer, so only the mean of many is a prediction. A state's shares are as our DFT code divides it among the atoms, and another division would give other shares.", "caution": "Some of these results are doubtful; see the notes after them.", "zero_of_the_shifts": "The blank only adds HfO₂ to HfO₂, which should shift nothing, yet its vacuum step lies 0.26 ± 0.05 V from that of the stack with no layer, for an unknown cause. So the zero of these shifts is unsure by about that much, and those from the blank were mostly more negative than the measured ones.", "threshold_shift_of_all_cells_V": {"mean": -0.905, "standard_error": 0.081, "cells": 128, "mean_from_the_stack_with_no_layer": -0.641}, "r2SCAN": {"vacuum_step_hafnia_less_silica_eV": -1.454, "slab_gap_eV": 3.535, "highest_filled_state_shares": {"O": 0.94, "Si": 0.01, "Hf": 0.01, "Pr": 0.04, "Ba": 0.0}, "lowest_empty_state_shares": {"O": 0.39, "Si": 0.0, "Hf": 0.61, "Pr": 0.0, "Ba": 0.0}, "threshold_shift_V": -0.549, "largest_force_left_eV_per_angstrom": 0.066, "dopants": {"Ba": {"effective_coordination_number": 5.97, "oxygen_bond_angstrom": 2.756, "share_of_its_oxygens_on_Si": 0.83, "share_of_its_oxygens_on_Hf": 0.17}, "Pr": {"effective_coordination_number": 5.61, "oxygen_bond_angstrom": 2.416, "share_of_its_oxygens_on_Si": 0.5, "share_of_its_oxygens_on_Hf": 0.54}}, "Si_O_Si_bridges": 42, "oxygens_on_one_Si": 12, "O_O_bonds": 0}, "structure_from_the_learned_potentials": {"cell_angstrom": [10.5, 10.5, 30.0], "elements": "O O Si O Si Si Si O O O O Si O O O O O O O Si O Si O Si O Si Si O O Si O Si O O O O O Si O O Si O Si Si O O Si O O O O Si Si O O O Si O Si O O O O O O O O Si O Si Si O Hf O O Hf O Hf O O Hf O Hf O O O O O Hf Hf O O Hf O O O O Hf O O Hf O O O O O O O Hf Hf O O O O Hf O Hf O Hf Hf O O Hf Hf Hf O O Hf O O Hf O Hf O O O O Hf O Hf O O O O Pr O Pr Pr O Pr O O O O O Ba O O O Pr Pr O Ba", "tags": "0111000110110110100101010110110110111100010001011111101100011000100111012211111112222121122112112121121111221221212222211222112122222111221121211111111111111111111", "positions_angstrom": [[1.367, 3.552, 9.153], [10.337, 4.513, 11.092], [6.908, 4.809, 9.692], [4.956, 3.537, 12.032], [2.68, 0.043, 7.358], [1.785, 3.06, 7.657], [7.221, 2.867, 6.042], [4.75, 9.416, 13.544], [8.755, 9.056, 11.016], [1.906, 1.447, 7.59], [6.316, 9.363, 11.517], [2.766, 6.397, 13.193], [5.672, 4.278, 8.745], [1.261, 9.407, 14.814], [4.267, 6.076, 12.665], [3.459, 10.0, 8.704], [3.272, 2.342, 13.652], [0.466, 3.497, 6.732], [2.461, 7.602, 8.684], [1.869, 1.822, 12.991], [6.526, 1.433, 5.641], [1.584, 9.302, 13.265], [8.234, 2.994, 7.394], [7.504, 10.005, 10.651], [9.153, 5.465, 6.664], [5.485, 5.035, 12.355], [9.411, 2.512, 14.054], [6.089, 9.77, 6.875], [7.68, 1.028, 11.044], [4.754, 9.744, 11.981], [8.081, 5.749, 8.983], [10.312, 8.654, 10.82], [9.902, 2.148, 10.27], [5.876, 3.805, 6.255], [8.361, 10.284, 17.338], [10.372, 7.045, 10.793], [6.256, 5.604, 10.986], [0.606, 3.214, 10.522], [10.291, 7.312, 7.977], [7.688, 7.738, 7.452], [4.943, 3.433, 7.566], [2.554, 8.018, 13.101], [8.811, 6.591, 7.785], [9.366, 3.856, 6.512], [3.839, 0.305, 6.21], [3.916, 8.797, 10.858], [5.399, 0.698, 6.607], [1.637, 2.588, 11.595], [9.909, 6.16, 13.293], [6.46, 5.186, 13.632], [2.124, 0.247, 12.755], [0.167, 5.877, 11.912], [8.498, 2.407, 11.05], [5.242, 8.067, 8.665], [7.622, 3.522, 10.333], [1.481, 4.365, 17.292], [3.756, 8.474, 9.236], [8.5, 3.417, 5.122], [6.584, 8.789, 8.042], [4.586, 0.877, 11.762], [1.77, 5.726, 12.121], [1.533, 9.385, 7.062], [3.312, 3.668, 7.355], [7.314, 9.8, 9.091], [5.547, 2.768, 16.487], [0.505, 9.265, 9.454], [5.182, 1.82, 7.797], [0.234, 8.113, 17.702], [8.825, 2.787, 12.584], [4.75, 2.121, 12.831], [1.046, 8.33, 8.24], [0.337, 9.117, 12.26], [8.499, 9.564, 23.343], [5.001, 0.499, 24.87], [10.287, 0.834, 19.22], [1.799, 0.49, 18.87], [1.395, 9.272, 21.209], [5.277, 5.319, 19.262], [8.508, 9.011, 21.126], [3.287, 9.58, 19.291], [10.32, 2.444, 20.754], [10.246, 5.432, 23.062], [1.495, 4.313, 23.347], [3.249, 0.176, 23.059], [3.247, 5.423, 23.052], [9.738, 8.508, 18.976], [10.249, 0.181, 23.051], [6.848, 1.23, 19.146], [1.316, 5.125, 19.209], [6.749, 6.899, 24.444], [1.497, 0.498, 24.872], [8.557, 5.47, 17.33], [5.064, 0.213, 19.168], [1.494, 2.94, 24.821], [5.079, 4.128, 21.187], [1.026, 6.734, 17.86], [4.994, 2.941, 24.825], [8.56, 4.922, 19.286], [3.247, 2.897, 22.865], [4.759, 6.968, 20.331], [6.784, 2.584, 20.756], [8.496, 5.752, 24.878], [6.652, 9.165, 19.186], [1.52, 4.074, 21.127], [3.534, 1.724, 18.873], [5.029, 9.357, 21.235], [10.248, 8.155, 22.864], [6.748, 8.153, 22.86], [6.568, 8.022, 20.799], [10.249, 6.902, 24.449], [4.998, 5.75, 24.866], [9.999, 6.071, 20.107], [10.249, 2.905, 22.864], [8.455, 3.976, 21.203], [3.249, 6.896, 24.44], [3.248, 8.149, 22.856], [10.25, 1.648, 24.445], [6.75, 0.18, 23.053], [6.749, 1.646, 24.449], [3.374, 2.867, 20.689], [8.534, 1.414, 20.961], [8.499, 0.498, 24.871], [1.498, 9.563, 23.342], [3.248, 1.646, 24.449], [10.431, 7.872, 20.807], [4.99, 1.575, 20.888], [8.498, 8.193, 24.817], [3.205, 8.254, 20.766], [4.997, 8.191, 24.814], [8.5, 2.94, 24.819], [4.998, 4.308, 23.346], [6.749, 5.428, 23.055], [8.498, 4.315, 23.349], [4.926, 10.372, 17.219], [9.814, 7.954, 16.382], [7.198, 6.434, 19.749], [1.5, 8.192, 24.815], [5.0, 9.562, 23.343], [5.536, 5.938, 17.404], [8.448, 10.472, 19.36], [1.5, 5.751, 24.873], [1.702, 1.585, 20.672], [6.743, 2.901, 22.868], [1.819, 6.881, 20.367], [0.22, 5.585, 15.703], [9.246, 3.767, 15.045], [7.52, 7.784, 17.315], [6.868, 4.316, 15.82], [3.383, 4.412, 19.175], [3.251, 3.001, 16.831], [8.711, 1.223, 14.734], [1.626, 1.396, 17.107], [1.238, 9.361, 17.644], [6.759, 3.888, 19.136], [0.569, 2.101, 13.978], [7.532, 7.58, 13.2], [2.463, 5.979, 14.721], [6.702, 8.501, 15.448], [10.226, 3.68, 19.176], [6.458, 0.482, 15.597], [10.37, 0.237, 16.082], [5.918, 1.905, 13.874], [3.77, 8.374, 15.769]]}, "structure_after_r2SCAN": {"cell_angstrom": [10.5, 10.5, 30.0], "elements": "O O Si O Si Si Si O O O O Si O O O O O O O Si O Si O Si O Si Si O O Si O Si O O O O O Si O O Si O Si Si O O Si O O O O Si Si O O O Si O Si O O O O O O O O Si O Si Si O Hf O O Hf O Hf O O Hf O Hf O O O O O Hf Hf O O Hf O O O O Hf O O Hf O O O O O O O Hf Hf O O O O Hf O Hf O Hf Hf O O Hf Hf Hf O O Hf O O Hf O Hf O O O O Hf O Hf O O O O Pr O Pr Pr O Pr O O O O O Ba O O O Pr Pr O Ba", "tags": "0111000110110110100101010110110110111100010001011111101100011000100111012211111112222121122112112121121111221221212222211222112122222111221121211111111111111111111", "positions_angstrom": [[1.367, 3.552, 9.153], [10.305, 4.4, 10.984], [6.962, 4.725, 9.661], [4.92, 3.446, 11.931], [2.68, 0.043, 7.358], [1.785, 3.06, 7.657], [7.221, 2.867, 6.042], [4.7, 9.472, 13.533], [8.749, 8.851, 10.905], [1.906, 1.447, 7.59], [6.369, 9.24, 11.568], [2.815, 6.24, 12.99], [5.672, 4.278, 8.745], [1.518, 9.286, 14.638], [4.358, 6.0, 12.557], [3.459, 10.0, 8.704], [3.348, 2.107, 13.57], [0.466, 3.497, 6.732], [2.461, 7.602, 8.684], [1.96, 1.604, 12.841], [6.526, 1.433, 5.641], [1.678, 9.164, 13.077], [8.234, 2.994, 7.394], [7.529, 9.879, 10.659], [9.153, 5.465, 6.664], [5.525, 4.902, 12.296], [9.505, 2.126, 13.899], [6.089, 9.77, 6.875], [7.76, 0.888, 11.065], [4.801, 9.687, 11.952], [8.081, 5.749, 8.983], [10.336, 8.575, 10.796], [9.943, 2.016, 10.159], [5.876, 3.805, 6.255], [8.482, 9.788, 17.023], [10.503, 6.97, 10.767], [6.367, 5.491, 10.986], [0.613, 3.098, 10.476], [10.291, 7.312, 7.977], [7.688, 7.738, 7.452], [4.943, 3.433, 7.566], [2.536, 7.835, 12.787], [8.811, 6.591, 7.785], [9.366, 3.856, 6.512], [3.839, 0.305, 6.21], [3.961, 8.769, 10.836], [5.399, 0.698, 6.607], [1.67, 2.489, 11.531], [10.083, 5.905, 13.202], [6.497, 4.957, 13.573], [2.227, 0.065, 12.442], [0.292, 5.714, 11.785], [8.55, 2.275, 10.961], [5.242, 8.067, 8.665], [7.656, 3.389, 10.242], [1.757, 3.916, 16.921], [3.756, 8.474, 9.236], [8.5, 3.417, 5.122], [6.584, 8.789, 8.042], [4.706, 0.806, 11.625], [1.893, 5.48, 11.904], [1.533, 9.385, 7.062], [3.312, 3.668, 7.355], [7.314, 9.8, 9.091], [5.717, 2.243, 16.339], [0.505, 9.265, 9.454], [5.182, 1.82, 7.797], [0.349, 7.62, 17.346], [8.95, 2.644, 12.481], [4.842, 2.016, 12.722], [1.046, 8.33, 8.24], [0.276, 9.069, 12.258], [8.733, 8.998, 22.975], [5.235, -0.067, 24.502], [10.469, 0.304, 18.847], [2.006, -0.077, 18.594], [1.625, 8.74, 20.823], [5.507, 4.776, 18.917], [8.726, 8.483, 20.79], [3.522, 8.992, 18.893], [10.511, 1.931, 20.376], [10.48, 4.866, 22.693], [1.728, 3.747, 22.979], [3.483, -0.39, 22.69], [3.481, 4.857, 22.684], [9.842, 7.967, 18.619], [10.483, -0.385, 22.682], [7.053, 0.697, 18.841], [1.546, 4.6, 18.829], [6.982, 6.333, 24.075], [1.73, -0.068, 24.503], [8.743, 5.086, 17.014], [5.274, -0.306, 18.862], [1.728, 2.374, 24.453], [5.314, 3.591, 20.825], [1.094, 6.219, 17.526], [5.227, 2.375, 24.457], [8.787, 4.436, 18.924], [3.48, 2.331, 22.497], [4.979, 6.425, 19.98], [7.008, 2.062, 20.396], [8.73, 5.186, 24.509], [6.851, 8.619, 18.834], [1.748, 3.542, 20.758], [3.726, 1.162, 18.582], [5.243, 8.819, 20.873], [10.481, 7.589, 22.496], [6.981, 7.587, 22.492], [6.782, 7.477, 20.44], [10.482, 6.336, 24.081], [5.232, 5.184, 24.498], [10.221, 5.535, 19.817], [10.483, 2.339, 22.495], [8.703, 3.43, 20.837], [3.482, 6.33, 24.072], [3.482, 7.583, 22.488], [10.483, 1.082, 24.077], [6.983, -0.386, 22.685], [6.983, 1.08, 24.08], [3.582, 2.332, 20.336], [8.754, 0.878, 20.63], [8.733, -0.068, 24.503], [1.732, 8.997, 22.974], [3.482, 1.08, 24.081], [10.641, 7.346, 20.431], [5.207, 1.051, 20.566], [8.731, 7.627, 24.448], [3.43, 7.7, 20.392], [5.231, 7.625, 24.446], [8.734, 2.374, 24.451], [5.231, 3.742, 22.978], [6.983, 4.862, 22.687], [8.732, 3.749, 22.98], [5.124, 9.928, 16.918], [9.964, 7.523, 16.0], [7.41, 5.887, 19.442], [1.734, 7.626, 24.447], [5.233, 8.996, 22.974], [5.78, 5.464, 17.091], [8.641, 9.939, 19.041], [1.734, 5.185, 24.504], [1.886, 1.054, 20.348], [6.977, 2.335, 22.5], [2.046, 6.359, 19.951], [0.34, 5.143, 15.448], [9.323, 3.302, 14.976], [7.668, 7.346, 16.948], [6.984, 3.867, 15.598], [3.618, 3.867, 18.815], [3.442, 2.405, 16.517], [8.824, 0.765, 14.43], [1.816, 0.856, 16.863], [1.381, 8.838, 17.353], [7.012, 3.367, 18.774], [0.667, 1.777, 13.849], [7.762, 7.22, 12.972], [2.488, 5.837, 14.504], [6.824, 8.134, 15.078], [10.441, 3.166, 18.781], [6.554, 0.059, 15.226], [10.466, -0.13, 15.909], [6.048, 1.858, 13.728], [3.79, 8.06, 15.638]]}, "notes_on_the_results": {"known_limit": "Where our DFT code holds a lanthanide's 4f shell in the core, it uses pslibrary's PAW files with an added f projector. That projector was set by agreement with VASP, so a repeat in VASP isn't wholly independent. "}, "run_times": ["melt and quench of 2 cells with the learned potential PET-MAD, 64 runs (163 atoms): 4,009 to 5,451 s each on 4 vCPUs (AMD EPYC).", "r²SCAN relaxation in our DFT code, 128 runs (163 atoms): 138 to 1,197 s each on 16 vCPUs (AMD EPYC, Intel Xeon).", "HSE06 single point in our DFT code, 4 runs (163 atoms): 580 to 788 s each on 16 vCPUs (AMD EPYC)."]}